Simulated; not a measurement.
{"formula": "YFeO3", "space_group": "P6_3cm", "property": "Bader charges", "method": {"name": "r²SCAN+U (U = 2.5 eV on Fe), with Bader's analysis of the density", "program": "our DFT code", "known_error": "In our tests on over 100 crystals, our DFT code's and VASP's mean charges of an element differed by 0.01 e in the median, and by about 0.3 e at most, in perchlorates, where our DFT code's match a calculation with all the electrons."}, "notes": ["Sites are numbered by element in the order of the structure's list, and are given only where an element's atoms differ by 0.05 e or more.", "A Bader charge is not an oxidation state: in a salt it's usually smaller, and in an alloy it also counts how the atoms share the space.", "Our own script averages the atoms' charges, and gives any maximum of the density on a bond between two like atoms of a non-metal or metalloid to those atoms.", "The remaining notes are on the crystal's structure and ground state.", "In our tests on oxides, the gap in r²SCAN with a U missed measured ones by 0.5 eV on average, and was about as often too wide as too narrow.", "r²SCAN+U can choose the wrong magnetic order, or give one to a crystal that really has none."], "caution": "The crystal's structure or ground state is in some doubt; see the notes after the results.", "values": {"mean_charges_e": {"Y": 2.24, "Fe": 1.87, "O": -1.37}, "charges_of_unlike_sites_e": {"O1": -1.32, "O2": -1.32, "O3": -1.39, "O4": -1.39}, "mean_basin_volumes_Å3": {"Y": 11.9, "Fe": 9.1, "O": 13.9}}, "structure": {"cell": {"a": 6.075, "c": 11.754}, "sites": [["Y", "2a", 0, 0, 0], ["Y", "4b", "1/3", "2/3", 0.0425], ["Fe", "6c", 0.3341, 0, 0.2753], ["O", "2a", 0, 0, 0.2974], ["O", "4b", "1/3", "2/3", 0.2571], ["O", "6c", 0.3065, 0, 0.1114], ["O", "6c", 0.3597, 0, 0.4381]], "relaxed_in": "r²SCAN+U (U = 2.5 eV on Fe)", "starting_structure": "a calculated one from the Materials Project"}, "ground_state": {"method": "r²SCAN+U", "program": "our DFT code", "energy_above_hull_meV_per_atom": 25, "magnetic_order": "antiferromagnetic", "kind_of_order_is_decided_in_this_method": false}, "notes_on_the_results": {"notes": ["The remaining notes are on the crystal's structure and ground state.", "The crystal lies 25 meV per atom above another structure of this formula, a measured one (COD 2101386) in space group Pnma.", "The magnetic order is undecided, since the lowest states are too close to rank with confidence.", "In rougher runs, whose k-points may differ, another magnetic order lies only 0.2 meV per Fe above the one that is given, and has a gap in r²SCAN+U that is about 0.4 eV narrower.", "A non-collinear magnetic order, of which none was calculated, is likely to be lower.", "In its magnetic order, a distortion shifts atoms by up to 0.03 Å, which is averaged out in the structure that is given."]}, "run_times": {"this_property": ["Our DFT code, r²SCAN+U single point with Bader charges (60 atoms, 54 k-points, spin-polarised): 2.7 min on 16 vCPUs (AMD EPYC)."]}}